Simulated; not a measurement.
{"material": "monolayer phosphorene on Ru(10-10)", "family": "contacts to monolayer semiconductors", "design": {"channel": "phosphorene", "contact": "Ru", "face": "(10-10)"}, "system": "monolayer phosphorene on Ru(10-10)", "channel": "phosphorene", "contact": "Ru", "contact_structure": "hcp", "contact_face": "(10-10)", "method": "One unstrained sheet on a slab of the contact, relaxed in r²SCAN+rVV10 by our DFT code, with 0.1 eV of Gaussian smearing, from a structure that the learned potential PET-MAD had chosen and relaxed. The free sheet's HSE06 band edges, with spin–orbit shifts from r²SCAN in VASP, are placed by the electrostatic potential at the sheet's innermost atoms. The values are the cells' weighted mean.", "check_against_measurements": {"summary": "Against published spectra of 18 monolayers on clean conductors (such as those of Bruix et al.), hole barriers were 0.20 eV off (root mean square, and 0.64 at worst), and the change from one channel to another 0.13 eV off, while three monolayer transistors' electron barriers (Xing et al. and Liu et al.) were 0.16 to 0.63 eV under the calculated ones. The change from one contact to another is much less sure: in those spectra it was 0.23 eV off, no better than predicting no change (0.20), and in devices, mostly of thicker flakes that were calculated as one sheet, it was 0.34 eV off against 0.42, a gain that rests on one laboratory's series, with only 5 of 14 large calculated changes measured at half their size or more. One more measured contact gave no result, as its relaxation didn't settle. A later comparison, with one spectrum each of MoSSe, WSSe, PtTe₂, phosphorene, arsenene and PbI₂ (such as that of Sakano et al.), was worse: their hole barriers were 0.38 eV off (0.73 for phosphorene), and a change of channel 0.41 eV, against 0.73 for predicting none. Beyond those, only the dichalcogenides of Mo and W, PtSe₂, InSe and GaSe were compared. The other properties, the metallic compounds and most of the other contacts weren't.", "properties": {"electron barrier": {"bar": "missed, with an error of 0.23 eV in a change of contact in spectra, against 0.20 for predicting no change, though it met the bar in devices and, over all the spectra, for a change of channel", "least_change_taken_as_resolved": "0.45 eV"}, "hole barrier": {"bar": "missed, with an error of 0.23 eV in a change of contact in spectra, against 0.20 for predicting no change, though it met the bar in devices and, over all the spectra, for a change of channel", "least_change_taken_as_resolved": "0.45 eV"}}, "failed": {"a barrier's change between two contacts, against spectra": "an error in a change of 0.23 eV, against a bar of 0.40 and 0.20 for predicting no change, though it beat that against devices"}}, "limits": "This is an ideal, clean and static contact to an undoped sheet, unlike a metal that is evaporated straight onto one. The free sheet's edges are moved rigidly, which leaves out the contact's screening of the gap and the mixing of their states. Barriers read from transistors can be far lower. Only pure Fe, Co and Ni have spin, and no charge density wave is looked for. The sheet can shift one thin slab's work function by up to about 0.3 eV.", "caution": "Some of these results are doubtful; see the notes after them.", "definitions": "The electron barrier is the sheet's conduction edge less the Fermi level, and the hole barrier the Fermi level less its valence edge. The spacing is between the two facing planes of atoms. The work of separation parts the two without letting either relax.", "free_sheet": {"structure": "black phosphorus", "lattice_A": [3.287, 4.587], "ionisation_energy_eV": 5.432, "electron_affinity_eV": 3.915}, "values": {"electron_barrier_eV": 0.548, "hole_barrier_eV": 0.969, "work_function_of_slab_underside_eV": 4.861, "vacuum_level_change_on_adding_sheet_eV": -0.446, "rigid_work_of_separation_J_per_m2": 5.229, "spacing_between_outer_planes_A": 1.492}, "cells": [{"contact_thickness": "8 planes", "contact_strains": [0.0329, -0.0101], "area_A2": 105.52, "weight": 0.5, "values": {"electron_barrier_eV": 0.551, "hole_barrier_eV": 0.966, "work_function_of_slab_underside_eV": 4.865, "vacuum_level_change_on_adding_sheet_eV": -0.453, "rigid_work_of_separation_J_per_m2": 5.247, "spacing_between_outer_planes_A": 1.491}, "largest_force_eV_per_A": 0.015, "structure_from_learned_potential": {"cell_A": [[-6.573, 4.587, 0.0], [-9.86, -9.173, 0.0], [0.0, 0.0, 25.608]], "symbols": ["P", "P", "P", "P", "P", "P", "P", "P", "P", "P", "P", "P", "P", "P", "P", "P", "P", "P", "P", "P", "P", "P", "P", "P", "P", "P", "P", "P", "Ru", "Ru", "Ru", "Ru", "Ru", "Ru", "Ru", "Ru", "Ru", "Ru", "Ru", "Ru", "Ru", "Ru", "Ru", "Ru", "Ru", "Ru", "Ru", "Ru", "Ru", "Ru", "Ru", "Ru", "Ru", "Ru", "Ru", "Ru", "Ru", "Ru", "Ru", "Ru", "Ru", "Ru", "Ru", "Ru", "Ru", "Ru", "Ru", "Ru", "Ru", "Ru", "Ru", "Ru", "Ru", "Ru", "Ru", "Ru", "Ru", "Ru", "Ru", "Ru", "Ru", "Ru", "Ru", "Ru", "Ru", "Ru", "Ru", "Ru", "Ru", "Ru", "Ru", "Ru", "Ru", "Ru", "Ru", "Ru", "Ru", "Ru", "Ru", "Ru"], "positions_A": [[-18.725, -0.5, 18.074], [-17.091, 0.956, 18.424], [-16.796, 1.801, 16.356], [-18.692, 4.027, 15.903], [-15.48, -0.566, 18.386], [-13.872, 0.896, 18.338], [-13.905, 1.896, 16.246], [-15.435, 3.545, 16.196], [-15.396, 4.097, 18.441], [-13.801, 5.579, 18.44], [-13.764, 6.141, 16.199], [-15.302, 7.773, 16.239], [-12.172, -0.495, 18.118], [-10.516, 0.917, 18.6], [-10.406, 1.875, 16.583], [-12.233, 3.218, 16.586], [-12.11, 4.174, 18.608], [-10.455, 5.582, 18.116], [-10.514, 5.653, 15.903], [-12.4, 7.877, 16.358], [-8.759, 4.188, 18.344], [-7.152, 5.647, 18.388], [-6.944, 6.191, 16.205], [-9.033, 8.146, 15.901], [-5.538, 4.128, 18.43], [-3.906, 5.588, 18.071], [-3.741, 6.126, 15.904], [-5.828, 8.067, 16.202], [0.036, 0.015, 14.645], [-2.103, 1.596, 14.707], [-4.749, -2.039, 14.485], [-7.384, -5.674, 14.702], [-4.343, 3.027, 14.7], [-6.891, -0.445, 14.771], [-9.527, -4.1, 14.642], [-9.18, 0.957, 14.766], [-11.717, -2.522, 14.705], [-6.781, 2.033, 13.809], [-2.351, -1.03, 13.909], [-11.506, 0.015, 13.795], [-14.076, -3.59, 13.779], [-4.562, 0.488, 13.796], [-7.141, -3.048, 13.91], [-9.675, -6.628, 13.736], [-9.285, -1.526, 13.81], [-11.85, -5.078, 13.777], [-5.478, 3.822, 12.287], [-1.096, 0.764, 12.287], [-3.652, -2.803, 12.287], [-12.781, -1.784, 12.287], [-3.287, 2.293, 12.287], [-5.843, -1.274, 12.287], [-8.399, -4.841, 12.287], [-8.034, 0.255, 12.287], [-10.59, -3.312, 12.287], [-5.66, 1.274, 11.538], [-7.851, 2.803, 11.538], [-10.408, -0.764, 11.538], [-12.964, -4.332, 11.538], [-3.469, -0.255, 11.538], [-6.026, -3.822, 11.538], [-8.582, -7.389, 11.538], [-8.217, -2.293, 11.538], [-10.773, -5.861, 11.538], [-4.382, 3.058, 9.94], [-6.573, 4.586, 9.94], [-9.13, 1.019, 9.94], [-11.686, -2.548, 9.94], [-2.191, 1.529, 9.94], [-4.747, -2.038, 9.94], [-7.304, -5.606, 9.94], [-6.938, -0.51, 9.94], [-9.495, -4.077, 9.94], [-4.565, 0.51, 9.162], [-6.756, 2.038, 9.162], [-9.312, -1.529, 9.162], [-11.868, -5.096, 9.162], [-2.374, -1.019, 9.162], [-11.503, 0.0, 9.162], [-14.06, -3.567, 9.162], [-7.121, -3.058, 9.162], [-9.677, -6.625, 9.162], [-3.287, 2.293, 7.645], [-5.478, 3.822, 7.645], [-8.034, 0.255, 7.645], [-10.59, -3.312, 7.645], [-1.096, 0.764, 7.645], [-3.652, -2.803, 7.645], [-12.781, -1.784, 7.645], [-5.843, -1.274, 7.645], [-8.399, -4.841, 7.645], [-3.469, -0.255, 7.0], [-5.66, 1.274, 7.0], [-8.217, -2.293, 7.0], [-10.773, -5.861, 7.0], [-7.851, 2.803, 7.0], [-10.408, -0.764, 7.0], [-12.964, -4.332, 7.0], [-6.026, -3.822, 7.0], [-8.582, -7.389, 7.0]]}, "structure_after_dft": {"cell_A": [[-6.573, 4.587, 0.0], [-9.86, -9.173, 0.0], [0.0, 0.0, 25.608]], "symbols": ["P", "P", "P", "P", "P", "P", "P", "P", "P", "P", "P", "P", "P", "P", "P", "P", "P", "P", "P", "P", "P", "P", "P", "P", "P", "P", "P", "P", "Ru", "Ru", "Ru", "Ru", "Ru", "Ru", "Ru", "Ru", "Ru", "Ru", "Ru", "Ru", "Ru", "Ru", "Ru", "Ru", "Ru", "Ru", "Ru", "Ru", "Ru", "Ru", "Ru", "Ru", "Ru", "Ru", "Ru", "Ru", "Ru", "Ru", "Ru", "Ru", "Ru", "Ru", "Ru", "Ru", "Ru", "Ru", "Ru", "Ru", "Ru", "Ru", "Ru", "Ru", "Ru", "Ru", "Ru", "Ru", "Ru", "Ru", "Ru", "Ru", "Ru", "Ru", "Ru", "Ru", "Ru", "Ru", "Ru", "Ru", "Ru", "Ru", "Ru", "Ru", "Ru", "Ru", "Ru", "Ru", "Ru", "Ru", "Ru", "Ru"], "positions_A": [[-18.754, -0.536, 18.056], [-17.112, 0.895, 18.425], [-16.786, 1.836, 16.359], [-18.672, 3.997, 15.882], [-15.486, -0.616, 18.398], [-13.881, 0.858, 18.329], [-14.055, 1.774, 16.279], [-15.424, 3.567, 16.132], [-15.418, 4.11, 18.37], [-13.797, 5.573, 18.369], [-13.792, 6.116, 16.131], [-15.158, 7.911, 16.28], [-12.107, -0.466, 18.073], [-10.485, 0.997, 18.482], [-10.23, 1.945, 16.478], [-12.409, 3.152, 16.476], [-12.156, 4.1, 18.481], [-10.534, 5.564, 18.073], [-10.543, 5.687, 15.882], [-12.428, 7.846, 16.36], [-8.76, 4.24, 18.33], [-7.154, 5.714, 18.398], [-6.934, 6.204, 16.198], [-9.03, 8.156, 15.884], [-5.529, 4.203, 18.426], [-3.887, 5.633, 18.056], [-3.752, 6.113, 15.884], [-5.847, 8.066, 16.198], [0.019, 0.002, 14.661], [-2.109, 1.606, 14.722], [-4.747, -2.039, 14.571], [-7.386, -5.683, 14.722], [-4.359, 3.05, 14.692], [-6.897, -0.435, 14.705], [-9.514, -4.078, 14.66], [-9.171, 0.944, 14.708], [-11.709, -2.541, 14.692], [-6.775, 2.056, 13.809], [-2.339, -1.02, 13.928], [-11.508, 0.021, 13.814], [-14.103, -3.599, 13.778], [-4.56, 0.489, 13.814], [-7.156, -3.057, 13.928], [-9.677, -6.625, 13.744], [-9.293, -1.546, 13.809], [-11.826, -5.064, 13.778], [-5.478, 3.822, 12.284], [-1.096, 0.764, 12.284], [-3.652, -2.803, 12.284], [-12.781, -1.784, 12.284], [-3.287, 2.293, 12.284], [-5.843, -1.274, 12.284], [-8.399, -4.841, 12.284], [-8.034, 0.255, 12.284], [-10.59, -3.312, 12.284], [-5.66, 1.274, 11.548], [-7.851, 2.803, 11.548], [-10.408, -0.764, 11.548], [-12.964, -4.332, 11.548], [-3.469, -0.255, 11.548], [-6.026, -3.822, 11.548], [-8.582, -7.389, 11.548], [-8.217, -2.293, 11.548], [-10.773, -5.861, 11.548], [-4.382, 3.058, 9.956], [-6.573, 4.586, 9.956], [-9.13, 1.019, 9.956], [-11.686, -2.548, 9.956], [-2.191, 1.529, 9.956], [-4.747, -2.038, 9.956], [-7.304, -5.606, 9.956], [-6.938, -0.51, 9.956], [-9.495, -4.077, 9.956], [-4.565, 0.51, 9.188], [-6.756, 2.038, 9.188], [-9.312, -1.529, 9.188], [-11.868, -5.096, 9.188], [-2.374, -1.019, 9.188], [-11.503, 0.0, 9.188], [-14.06, -3.567, 9.188], [-7.121, -3.058, 9.188], [-9.677, -6.625, 9.188], [-3.287, 2.293, 7.652], [-5.478, 3.822, 7.652], [-8.034, 0.255, 7.652], [-10.59, -3.312, 7.652], [-1.096, 0.764, 7.652], [-3.652, -2.803, 7.652], [-12.781, -1.784, 7.652], [-5.843, -1.274, 7.652], [-8.399, -4.841, 7.652], [-3.469, -0.255, 7.013], [-5.66, 1.274, 7.013], [-8.217, -2.293, 7.013], [-10.773, -5.861, 7.013], [-7.851, 2.803, 7.013], [-10.408, -0.764, 7.013], [-12.964, -4.332, 7.013], [-6.026, -3.822, 7.013], [-8.582, -7.389, 7.013]]}}, {"contact_thickness": "10 planes", "contact_strains": [0.0329, -0.0101], "area_A2": 105.52, "weight": 0.5, "values": {"electron_barrier_eV": 0.544, "hole_barrier_eV": 0.973, "work_function_of_slab_underside_eV": 4.858, "vacuum_level_change_on_adding_sheet_eV": -0.44, "rigid_work_of_separation_J_per_m2": 5.211, "spacing_between_outer_planes_A": 1.493}, "largest_force_eV_per_A": 0.035, "structure_from_learned_potential": {"cell_A": [[-6.573, 4.587, 0.0], [-9.86, -9.173, 0.0], [0.0, 0.0, 27.942]], "symbols": ["P", "P", "P", "P", "P", "P", "P", "P", "P", "P", "P", "P", "P", "P", "P", "P", "P", "P", "P", "P", "P", "P", "P", "P", "P", "P", "P", "P", "Ru", "Ru", "Ru", "Ru", "Ru", "Ru", "Ru", "Ru", "Ru", "Ru", "Ru", "Ru", "Ru", "Ru", "Ru", "Ru", "Ru", "Ru", "Ru", "Ru", "Ru", "Ru", "Ru", "Ru", "Ru", "Ru", "Ru", "Ru", "Ru", "Ru", "Ru", "Ru", "Ru", "Ru", "Ru", "Ru", "Ru", "Ru", "Ru", "Ru", "Ru", "Ru", "Ru", "Ru", "Ru", "Ru", "Ru", "Ru", "Ru", "Ru", "Ru", "Ru", "Ru", "Ru", "Ru", "Ru", "Ru", "Ru", "Ru", "Ru", "Ru", "Ru", "Ru", "Ru", "Ru", "Ru", "Ru", "Ru", "Ru", "Ru", "Ru", "Ru", "Ru", "Ru", "Ru", "Ru", "Ru", "Ru", "Ru", "Ru", "Ru", "Ru", "Ru", "Ru", "Ru", "Ru", "Ru", "Ru", "Ru", "Ru"], "positions_A": [[-21.666, -4.577, 20.453], [-20.009, -3.166, 20.936], [-19.902, -2.208, 18.919], [-21.728, -0.867, 18.922], [-18.315, -4.568, 20.772], [-16.72, -3.087, 20.774], [-16.68, -2.523, 18.532], [-18.224, -0.899, 18.57], [-18.253, 0.106, 20.675], [-16.648, 1.567, 20.722], [-16.44, 2.115, 18.539], [-18.526, 4.072, 18.232], [-15.031, -4.493, 20.942], [-13.375, -3.088, 20.446], [-13.436, -3.013, 18.234], [-15.319, -0.786, 18.694], [-15.03, 0.053, 20.765], [-13.402, 1.515, 20.402], [-13.238, 2.049, 18.234], [-15.325, 3.989, 18.536], [-11.786, 0.017, 20.405], [-10.152, 1.472, 20.755], [-9.855, 2.316, 18.686], [-11.752, 4.536, 18.236], [-8.545, -0.056, 20.72], [-6.932, 1.401, 20.674], [-6.967, 2.398, 18.582], [-8.493, 4.055, 18.528], [0.046, 0.065, 17.106], [-2.244, 1.468, 17.095], [-4.779, -2.012, 17.037], [-7.265, -5.635, 17.032], [-4.384, 3.059, 16.819], [-7.019, -0.577, 17.035], [-9.459, -4.062, 16.98], [-9.163, 0.995, 16.975], [-11.598, -2.48, 17.038], [-6.777, 2.049, 16.245], [-2.347, -1.017, 16.142], [-11.485, 0.018, 16.106], [-14.057, -3.588, 16.126], [-4.568, 0.525, 16.126], [-7.139, -3.079, 16.109], [-9.702, -6.63, 16.142], [-9.31, -1.533, 16.069], [-11.846, -5.106, 16.245], [-5.478, 3.822, 14.623], [-1.096, 0.764, 14.623], [-3.652, -2.803, 14.623], [-12.781, -1.784, 14.623], [-3.287, 2.293, 14.623], [-5.843, -1.274, 14.623], [-8.399, -4.841, 14.623], [-8.034, 0.255, 14.623], [-10.59, -3.312, 14.623], [-5.66, 1.274, 13.858], [-7.851, 2.803, 13.858], [-10.408, -0.764, 13.858], [-12.964, -4.332, 13.858], [-3.469, -0.255, 13.858], [-6.026, -3.822, 13.858], [-8.582, -7.389, 13.858], [-8.217, -2.293, 13.858], [-10.773, -5.861, 13.858], [-4.382, 3.058, 12.295], [-6.573, 4.586, 12.295], [-9.13, 1.019, 12.295], [-11.686, -2.548, 12.295], [-2.191, 1.529, 12.295], [-4.747, -2.038, 12.295], [-7.304, -5.606, 12.295], [-6.938, -0.51, 12.295], [-9.495, -4.077, 12.295], [-4.565, 0.51, 11.526], [-6.756, 2.038, 11.526], [-9.312, -1.529, 11.526], [-11.868, -5.096, 11.526], [-2.374, -1.019, 11.526], [-11.503, 0.0, 11.526], [-14.06, -3.567, 11.526], [-7.121, -3.058, 11.526], [-9.677, -6.625, 11.526], [-3.287, 2.293, 9.938], [-5.478, 3.822, 9.938], [-8.034, 0.255, 9.938], [-10.59, -3.312, 9.938], [-1.096, 0.764, 9.938], [-3.652, -2.803, 9.938], [-12.781, -1.784, 9.938], [-5.843, -1.274, 9.938], [-8.399, -4.841, 9.938], [-3.469, -0.255, 9.166], [-5.66, 1.274, 9.166], [-8.217, -2.293, 9.166], [-10.773, -5.861, 9.166], [-7.851, 2.803, 9.166], [-10.408, -0.764, 9.166], [-12.964, -4.332, 9.166], [-6.026, -3.822, 9.166], [-8.582, -7.389, 9.166], [-2.191, 1.529, 7.645], [-4.382, 3.058, 7.645], [-6.938, -0.51, 7.645], [-9.495, -4.077, 7.645], [-6.573, 4.586, 7.645], [-9.13, 1.019, 7.645], [-11.686, -2.548, 7.645], [-4.747, -2.038, 7.645], [-7.304, -5.606, 7.645], [-2.374, -1.019, 7.0], [-4.565, 0.51, 7.0], [-7.121, -3.058, 7.0], [-9.677, -6.625, 7.0], [-6.756, 2.038, 7.0], [-9.312, -1.529, 7.0], [-11.868, -5.096, 7.0], [-11.503, 0.0, 7.0], [-14.06, -3.567, 7.0]]}, "structure_after_dft": {"cell_A": [[-6.573, 4.587, 0.0], [-9.86, -9.173, 0.0], [0.0, 0.0, 27.942]], "symbols": ["P", "P", "P", "P", "P", "P", "P", "P", "P", "P", "P", "P", "P", "P", "P", "P", "P", "P", "P", "P", "P", "P", "P", "P", "P", "P", "P", "P", "Ru", "Ru", "Ru", "Ru", "Ru", "Ru", "Ru", "Ru", "Ru", "Ru", "Ru", "Ru", "Ru", "Ru", "Ru", "Ru", "Ru", "Ru", "Ru", "Ru", "Ru", "Ru", "Ru", "Ru", "Ru", "Ru", "Ru", "Ru", "Ru", "Ru", "Ru", "Ru", "Ru", "Ru", "Ru", "Ru", "Ru", "Ru", "Ru", "Ru", "Ru", "Ru", "Ru", "Ru", "Ru", "Ru", "Ru", "Ru", "Ru", "Ru", "Ru", "Ru", "Ru", "Ru", "Ru", "Ru", "Ru", "Ru", "Ru", "Ru", "Ru", "Ru", "Ru", "Ru", "Ru", "Ru", "Ru", "Ru", "Ru", "Ru", "Ru", "Ru", "Ru", "Ru", "Ru", "Ru", "Ru", "Ru", "Ru", "Ru", "Ru", "Ru", "Ru", "Ru", "Ru", "Ru", "Ru", "Ru", "Ru", "Ru"], "positions_A": [[-21.605, -4.554, 20.402], [-19.978, -3.101, 20.831], [-19.771, -2.114, 18.835], [-21.861, -0.952, 18.836], [-18.333, -4.563, 20.703], [-16.721, -3.085, 20.705], [-16.72, -2.569, 18.466], [-18.097, -0.769, 18.61], [-18.259, 0.162, 20.662], [-16.643, 1.624, 20.726], [-16.431, 2.123, 18.534], [-18.52, 4.088, 18.207], [-15.077, -4.55, 20.83], [-13.45, -3.097, 20.399], [-13.472, -2.984, 18.207], [-15.364, -0.834, 18.672], [-15.028, 0.1, 20.744], [-13.394, 1.54, 20.379], [-13.249, 2.026, 18.207], [-15.34, 3.99, 18.534], [-11.803, -0.013, 20.379], [-10.168, 1.427, 20.745], [-9.833, 2.361, 18.672], [-11.725, 4.512, 18.208], [-8.556, -0.099, 20.727], [-6.937, 1.36, 20.665], [-7.1, 2.287, 18.615], [-8.473, 4.093, 18.465], [0.052, 0.072, 17.052], [-2.246, 1.459, 17.046], [-4.776, -2.031, 17.018], [-7.275, -5.614, 17.018], [-4.382, 3.059, 16.882], [-7.016, -0.594, 17.06], [-9.467, -4.067, 16.986], [-9.158, 1.007, 16.986], [-11.607, -2.464, 17.059], [-6.789, 2.037, 16.261], [-2.352, -1.035, 16.128], [-11.461, 0.035, 16.098], [-14.058, -3.593, 16.129], [-4.567, 0.536, 16.129], [-7.163, -3.093, 16.098], [-9.698, -6.61, 16.127], [-9.312, -1.529, 16.061], [-11.835, -5.095, 16.26], [-5.478, 3.822, 14.613], [-1.096, 0.764, 14.613], [-3.652, -2.803, 14.613], [-12.781, -1.784, 14.613], [-3.287, 2.293, 14.613], [-5.843, -1.274, 14.613], [-8.399, -4.841, 14.613], [-8.034, 0.255, 14.613], [-10.59, -3.312, 14.613], [-5.66, 1.274, 13.855], [-7.851, 2.803, 13.855], [-10.408, -0.764, 13.855], [-12.964, -4.332, 13.855], [-3.469, -0.255, 13.855], [-6.026, -3.822, 13.855], [-8.582, -7.389, 13.855], [-8.217, -2.293, 13.855], [-10.773, -5.861, 13.855], [-4.382, 3.058, 12.308], [-6.573, 4.586, 12.308], [-9.13, 1.019, 12.308], [-11.686, -2.548, 12.308], [-2.191, 1.529, 12.308], [-4.747, -2.038, 12.308], [-7.304, -5.606, 12.308], [-6.938, -0.51, 12.308], [-9.495, -4.077, 12.308], [-4.565, 0.51, 11.54], [-6.756, 2.038, 11.54], [-9.312, -1.529, 11.54], [-11.868, -5.096, 11.54], [-2.374, -1.019, 11.54], [-11.503, 0.0, 11.54], [-14.06, -3.567, 11.54], [-7.121, -3.058, 11.54], [-9.677, -6.625, 11.54], [-3.287, 2.293, 9.956], [-5.478, 3.822, 9.956], [-8.034, 0.255, 9.956], [-10.59, -3.312, 9.956], [-1.096, 0.764, 9.956], [-3.652, -2.803, 9.956], [-12.781, -1.784, 9.956], [-5.843, -1.274, 9.956], [-8.399, -4.841, 9.956], [-3.469, -0.255, 9.19], [-5.66, 1.274, 9.19], [-8.217, -2.293, 9.19], [-10.773, -5.861, 9.19], [-7.851, 2.803, 9.19], [-10.408, -0.764, 9.19], [-12.964, -4.332, 9.19], [-6.026, -3.822, 9.19], [-8.582, -7.389, 9.19], [-2.191, 1.529, 7.652], [-4.382, 3.058, 7.652], [-6.938, -0.51, 7.652], [-9.495, -4.077, 7.652], [-6.573, 4.586, 7.652], [-9.13, 1.019, 7.652], [-11.686, -2.548, 7.652], [-4.747, -2.038, 7.652], [-7.304, -5.606, 7.652], [-2.374, -1.019, 7.017], [-4.565, 0.51, 7.017], [-7.121, -3.058, 7.017], [-9.677, -6.625, 7.017], [-6.756, 2.038, 7.017], [-9.312, -1.529, 7.017], [-11.868, -5.096, 7.017], [-11.503, 0.0, 7.017], [-14.06, -3.567, 7.017]]}}], "notes_on_the_results": {"notes": ["in the first cell, the atoms of the sheet's lowest plane differ in height by 0.6 Å, so the barriers are means over unlike places", "in the second cell, the atoms of the sheet's lowest plane differ in height by 0.6 Å, so the barriers are means over unlike places", "a bond in the sheet has changed by over 10%, so the barriers only say where the free sheet's edges would lie"]}, "run_times": ["starting structure from the learned potential PET-MAD, 2 runs (100 to 118 atoms): 143 to 163 s each on 16 vCPUs (AMD EPYC).", "r²SCAN+rVV10 relaxation in our DFT code, 2 runs (100 to 118 atoms): 465 to 594 s each on 60 vCPUs (AMD EPYC).", "r²SCAN+rVV10 single point in our DFT code, 2 runs (100 to 118 atoms): 139 to 240 s each on 60 vCPUs (AMD EPYC).", "r²SCAN+rVV10 single points on the whole and its two parts in our DFT code, 2 runs (100 to 118 atoms): 135 to 307 s each on 60 vCPUs (AMD EPYC)."]}